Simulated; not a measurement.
{"formula": "MgInMoO4", "space_group": "Imma", "property": "band gap and magnetic moments under pressure", "method": {"name": "r²SCAN+U (U = 2.7 eV on Mo), from cells of slightly less and more volume with the shape and atoms relaxed, at 0 K", "program": "dft", "known_error": "In our tests of r²SCAN on nine mostly stiff crystals without moments, the gap's dE/d ln V was on average 1.0 eV from the measured one and its dE/dP 7 meV per GPa, though a soft crystal's error per GPa can be many times that, and those tests say nothing of a magnet's slopes."}, "notes": ["The remaining notes are on the crystal's structure and ground state.", "The gap in r²SCAN+U may be too narrow, but a U on Mo or W can also open a gap in a crystal that is really a metal.", "r²SCAN+U can choose the wrong magnetic order, or give one to a crystal that really has none."], "caution": "The crystal's structure or ground state is in some doubt; see the notes after the results.", "values": {"gap_slope_with_pressure_meV_per_GPa": 24.1, "gap_slope_with_log_volume_eV": -3.62, "least_direct_gap_slope_with_log_volume_eV": -3.83, "log_moment_slope_with_log_volume": 0.29, "hydrostatic_bulk_modulus_GPa": 150}, "structure": {"cell": {"a": 6.344, "b": 6.128, "c": 8.976}, "sites": [["Mg", "4e", 0, 0.25, 0.6245], ["In", "4c", 0.25, 0.25, 0.25], ["Mo", "4a", 0, 0, 0], ["O", "8h", 0, 0.0089, 0.2393], ["O", "8i", 0.2397, 0.25, 0.0063]], "relaxed_in": "r²SCAN+U (U = 2.7 eV on Mo)", "starting_structure": "a calculated one from the Alexandria database"}, "ground_state": {"method": "r²SCAN+U", "program": "dft", "energy_above_hull_meV_per_atom": 28, "band_gap_eV": 2.1, "magnetic_order": "antiferromagnetic"}, "notes_on_the_results": {"notes": ["With 2% less and more volume (steps of 0.02 in ln V), and the shape and atoms relaxed, in the same magnetic order, the pressure changes by +3.13 and −2.88 GPa, which is a bulk modulus of 150 GPa. Each 1% of volume changes a by 0.28%, b by 0.47% and c by 0.25%.", "The r²SCAN+U gap changes by +73 meV when squeezed and by −71 meV when stretched, so dE/d ln V is −3.62 eV and dE/dP is 24.1 meV per GPa.", "The least direct gap changes by +78 meV when squeezed and by −76 meV when stretched, so its dE/d ln V is −3.83 eV and its dE/dP is 25.5 meV per GPa.", "The integral of the spin density's size, which is 0.42 μB per atom, changes by −0.60% when squeezed and by +0.56% when stretched, so d ln m/d ln V is 0.29.", "The remaining notes are on the crystal's structure and ground state.", "A U works against bonds between atoms of Mo or W, and favours moments in their place. In this crystal, atoms of Mo or W have moments, and their polyhedra share edges or faces. Not all such neighbours really bond. But if these do, their moments, their couplings and the gap may be false, and a form with shorter bonds may be more stable. An oxide may also seem much more stable than it is: of 36 with such moments, the U lowered the energy above the hull in 28, and by over 100 meV per atom in 11."]}, "run_times": {"this_property": ["r²SCAN+U relaxation in a fixed cell, 7 runs (28 atoms, 108 k-points, spin-polarised): from 24 s (2 steps) to 39 s (4 steps) on 16 vCPUs, summing to 3.7 min.", "r²SCAN+U single point with band energies, 3 runs (28 atoms, 108 k-points, bands at 41 k-points, spin-polarised): 24 to 34 s each on 16 vCPUs (AMD EPYC), summing to 85 s.", "Together these used 82 vCPU-minutes."]}}